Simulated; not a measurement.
{"formula": "BaNi2(PO4)2", "space_group": "R-3", "property": "altermagnetism and spin splitting", "method": {"name": "r²SCAN+U (U = 2.4 eV on Ni)", "program": "dft", "known_error": "Its classing of a given order agreed with a second analysis for all 137 antiferromagnets in our tests, so it is as sure as the calculated order and structure."}, "notes": ["The remaining notes are on the crystal's structure and ground state.", "In our tests on oxides of divalent Mn or Ni, the gap in r²SCAN with a U was mostly too narrow, by up to 1.8 eV.", "r²SCAN+U can choose the wrong magnetic order, or give one to a crystal that really has none."], "structure": {"cell": {"a": 4.808, "c": 23.379}, "sites": [["Ba", "3a", 0, 0, 0], ["Ni", "6c", 0, 0, 0.1688], ["P", "6c", 0, 0, 0.4268], ["O", "6c", 0, 0, 0.362], ["O", "18f", 0.0088, 0.3111, 0.5517]], "relaxed_in": "r²SCAN+U (U = 2.4 eV on Ni)", "starting_structure": "a measured one from the Crystallography Open Database"}, "values": {"is_altermagnet": false, "largest_spin_moment_within_a_sphere_μB": 1.72}, "measured": ["Measured: ordered moment 2 μB (for Ni, 4.2 K, neutron diffraction)."], "ground_state": {"method": "r²SCAN+U", "program": "dft", "energy_above_hull_meV_per_atom": 0, "magnetic_order": "antiferromagnetic"}, "notes_on_the_results": {"notes": ["In the calculated order, spins are opposed in all of the Ni–Ni pairs at 2.78 Å. The real crystal's pattern can be another.", "It isn't an altermagnet, since an inversion takes one spin's atoms to the other's, which makes the two spins' bands the same at every k-point. None of the orders that were searched is one."]}}